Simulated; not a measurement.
{"material": "amorphous SiO₂/largely crystalline HfO₂ with an oxide layer of 75% Nb and 25% Te", "family": "dipole layers between amorphous silica and largely crystalline hafnia", "design": {"dopant": "Te", "codopant": "Nb", "share": 75}, "added_cations_1e14_per_cm2": {"Nb": 5.44, "Te": 1.81}, "method": "Learned potentials made this structure. NEP89 quenched the two films, and PET-MAD relaxed them, and then, with every mass set to 25 u, melted the middle of the stack at 5000 K, held it at 3200 K for 4.5 ps, cooled it to 1400 K in 9 ps and then to 100 K, and relaxed it. r²SCAN at 500 eV (PAW, Γ point, dipole correction) then relaxed it for up to 12 steps, towards 0.12 eV/Å. Atoms tagged 0 stayed where the potentials put them, and those tagged 2 moved as one body. The undoped stacks' and crystalline oxides' values were calculated beforehand in the DFT code, with the same PAW files. A threshold shift is the vacuum step of a blank, which is the same stack with a layer of HfO₂, less this stack's.", "check_against_measurements": "This method missed its check: for six elements, differences between mean shifts were 0.32 V off, where 0.25 was allowed and predicting no change gives 0.44. That supports a large change's direction, and not its size. The other quantities are unchecked. No measured shift was compared for Nb. No measured shift was compared for Te.", "limits": "There is no silicon channel, gate metal or fixed charge, and the layer was put at the interface by hand. The potentials have no explicit long-range electrostatics. PET-MAD's energies favour large dipoles more than r²SCAN's do, so it probably exaggerates differences between layers. The slab's free faces can set its gap. The melt's height is fixed by an assumed volume for each oxide, which the added thickness mostly repeats.", "note": "This is one small glass. Its step scatters from glass to glass by 0.6 to 1.2 V, depending on the layer, so only the mean of many is a prediction. A state's shares are as the DFT code divides it among the atoms, and another division would give other shares.", "zero_of_the_shifts": "The blank only adds HfO₂ to HfO₂, which should shift nothing, yet its vacuum step lies 0.26 ± 0.05 V from that of the stack with no layer, for an unknown cause. So the zero of these shifts is unsure by about that much, and those from the blank were mostly more negative than the measured ones.", "threshold_shift_of_all_cells_V": {"mean": -0.487, "standard_error": 0.064, "cells": 126, "mean_from_the_stack_with_no_layer": -0.21}, "r2SCAN": {"vacuum_step_hafnia_less_silica_eV": -1.339, "slab_gap_eV": 3.031, "highest_filled_state_shares": {"O": 0.95, "Si": 0.0, "Hf": 0.05, "Nb": 0.0, "Te": 0.0}, "lowest_empty_state_shares": {"O": 0.31, "Si": 0.01, "Hf": 0.01, "Nb": 0.66, "Te": 0.01}, "threshold_shift_V": 0.168, "largest_force_left_eV_per_angstrom": 0.103, "dopants": {"Nb": {"effective_coordination_number": 4.51, "oxygen_bond_angstrom": 1.922, "share_of_its_oxygens_on_Si": 0.26, "share_of_its_oxygens_on_Hf": 0.56}, "Te": {"effective_coordination_number": 3.36, "oxygen_bond_angstrom": 1.934, "share_of_its_oxygens_on_Si": 0.29, "share_of_its_oxygens_on_Hf": 0.43}}, "Si_O_Si_bridges": 43, "oxygens_on_one_Si": 11, "O_O_bonds": 0}, "structure_from_the_learned_potentials": {"cell_angstrom": [10.5, 10.5, 30.0], "elements": "O O O O O Si Si O O O O O O O Si O O Si O O O Si Si Si Si O O Si O O O Si O Si O O O O O O O Si O O O Si O Si O O Si Si O O Si O Si O O Si Si O O O Si O Si O O Si O Si Hf Hf Hf Hf Hf O O O O Hf O O Hf O Hf Hf Hf O O O O Hf O Hf O O O O O O O O O O O O O O O Hf Hf O Hf O Hf O O O Hf O Hf O O O O Hf O Hf O Hf Hf Hf O O O O O O O O O Hf Nb O O O O O O O O Nb O O O Nb O Te Nb O O O O Te Nb Nb O O O", "tags": "111011110011111000011110100010110000011011011000010000010010110001100001212121212122212122111222111222212211211212212212111122111111212212212211111111111111111111111111111", "positions_angstrom": [[2.838, 8.31, 10.932], [2.429, 0.165, 9.958], [2.079, 4.824, 10.189], [6.349, 4.383, 5.853], [6.916, 9.013, 9.284], [3.834, 7.963, 12.218], [1.604, 3.848, 11.381], [7.05, 5.062, 11.421], [3.03, 7.819, 6.206], [0.044, 4.913, 8.584], [7.83, 10.381, 11.217], [8.991, 3.499, 9.99], [2.526, 1.131, 12.158], [5.991, 6.431, 17.681], [1.22, 0.849, 10.826], [4.617, 9.996, 6.374], [5.6, 1.878, 5.86], [1.66, 4.864, 8.64], [2.139, 3.711, 7.608], [2.922, 7.193, 13.352], [7.426, 7.702, 11.529], [7.67, 3.655, 10.909], [2.527, 9.123, 9.525], [7.954, 4.515, 6.118], [6.4, 6.522, 11.057], [3.749, 8.804, 8.554], [10.024, 2.492, 7.539], [2.183, 3.877, 5.987], [6.561, 2.812, 10.115], [4.959, 3.397, 7.933], [7.309, 0.909, 13.849], [9.76, 3.58, 13.157], [3.728, 3.622, 5.557], [8.817, 10.15, 6.254], [9.662, 0.844, 5.522], [1.021, 2.878, 5.392], [1.15, 9.013, 8.552], [10.382, 2.116, 13.393], [6.358, 6.495, 9.427], [2.187, 6.271, 8.045], [0.364, 4.43, 12.29], [3.752, 2.182, 11.82], [5.723, 0.973, 8.332], [9.392, 8.538, 10.029], [10.42, 0.43, 9.853], [6.803, 7.678, 8.404], [1.872, 5.429, 5.578], [10.202, 9.527, 9.036], [5.679, 7.827, 7.235], [0.862, 1.236, 15.454], [5.149, 3.364, 6.305], [10.038, 2.383, 5.911], [9.385, 9.998, 7.755], [8.171, 4.303, 7.733], [5.798, 0.552, 6.75], [4.145, 2.213, 10.242], [9.48, 3.697, 8.481], [8.848, 3.365, 5.371], [9.146, 9.792, 13.835], [4.233, 8.568, 7.04], [7.9, 8.929, 10.574], [1.075, 2.486, 10.667], [7.244, 10.468, 6.37], [8.555, 5.945, 5.601], [9.135, 7.288, 6.32], [2.988, 3.579, 12.213], [5.34, 2.343, 9.14], [8.223, 7.359, 7.679], [0.26, 7.228, 6.498], [1.817, 6.752, 6.533], [8.934, 8.699, 5.519], [7.896, 10.185, 14.777], [0.988, 1.289, 24.193], [5.114, 8.778, 20.321], [3.583, 3.04, 23.108], [10.127, 4.965, 20.295], [8.831, 6.539, 23.084], [6.493, 7.432, 20.348], [2.466, 4.788, 22.812], [5.526, 1.03, 15.757], [7.711, 4.79, 22.8], [0.463, 1.611, 17.426], [4.953, 3.044, 24.581], [7.396, 10.034, 24.618], [6.248, 1.288, 24.204], [6.428, 4.74, 19.452], [3.584, 6.541, 23.105], [2.626, 9.085, 17.608], [8.829, 10.039, 23.084], [2.14, 3.037, 24.629], [9.822, 3.166, 16.914], [1.288, 5.055, 18.737], [3.813, 5.028, 18.773], [6.248, 4.789, 24.201], [10.198, 3.039, 24.56], [0.992, 4.787, 24.194], [3.267, 0.474, 18.474], [7.337, 4.254, 16.517], [3.648, 2.946, 20.886], [4.993, 1.296, 22.622], [4.993, 8.29, 22.621], [7.397, 6.539, 24.615], [2.138, 6.54, 24.621], [1.046, 10.333, 20.612], [7.712, 8.289, 22.797], [10.24, 1.293, 22.603], [5.456, 6.831, 15.046], [9.04, 9.953, 21.015], [10.241, 8.293, 22.605], [9.03, 5.257, 18.58], [1.437, 9.241, 14.278], [6.249, 8.287, 24.199], [7.7, 6.798, 18.994], [7.396, 3.04, 24.617], [0.992, 8.29, 24.192], [1.036, 2.084, 19.447], [3.581, 10.042, 23.104], [4.952, 10.042, 24.576], [4.264, 4.518, 16.365], [2.137, 10.04, 24.625], [8.964, 0.773, 12.507], [8.931, 6.465, 20.864], [4.795, 4.611, 20.53], [2.228, 2.688, 17.189], [10.199, 6.54, 24.559], [4.952, 6.541, 24.581], [3.85, 6.365, 21.011], [2.645, 1.151, 20.328], [0.847, 10.049, 17.303], [2.461, 6.547, 19.561], [3.324, 0.614, 14.526], [9.89, 1.19, 20.411], [8.829, 3.04, 23.085], [0.034, 8.498, 20.561], [2.465, 1.292, 22.81], [10.24, 4.788, 22.607], [9.295, 3.126, 20.845], [2.467, 8.293, 22.811], [4.991, 4.794, 22.622], [0.97, 6.547, 20.868], [10.196, 10.045, 24.558], [7.712, 1.289, 22.806], [7.704, 8.048, 17.167], [5.15, 0.715, 17.712], [9.487, 9.17, 17.275], [9.265, 8.26, 18.991], [3.694, 10.09, 21.032], [1.404, 8.158, 18.958], [4.956, 6.875, 11.698], [5.396, 2.657, 18.16], [9.466, 0.703, 18.522], [0.445, 0.104, 12.15], [8.46, 10.466, 16.261], [2.47, 4.455, 17.167], [6.561, 9.26, 14.861], [9.219, 4.396, 14.416], [2.496, 7.641, 16.194], [1.496, 0.554, 13.911], [1.404, 5.144, 15.874], [1.462, 7.338, 14.643], [5.131, 0.328, 14.051], [10.189, 7.994, 16.145], [5.96, 10.121, 19.128], [8.39, 3.009, 12.279], [3.856, 8.038, 18.952], [9.206, 4.822, 16.376], [5.746, 4.432, 17.531], [5.88, 7.899, 16.307], [4.55, 9.295, 12.894], [4.562, 9.305, 16.76], [5.006, 1.745, 12.749]]}, "structure_after_r2SCAN": {"cell_angstrom": [10.5, 10.5, 30.0], "elements": "O O O O O Si Si O O O O O O O Si O O Si O O O Si Si Si Si O O Si O O O Si O Si O O O O O O O Si O O O Si O Si O O Si Si O O Si O Si O O Si Si O O O Si O Si O O Si O Si Hf Hf Hf Hf Hf O O O O Hf O O Hf O Hf Hf Hf O O O O Hf O Hf O O O O O O O O O O O O O O O Hf Hf O Hf O Hf O O O Hf O Hf O O O O Hf O Hf O Hf Hf Hf O O O O O O O O O Hf Nb O O O O O O O O Nb O O O Nb O Te Nb O O O O Te Nb Nb O O O", "tags": "111011110011111000011110100010110000011011011000010000010010110001100001212121212122212122111222111222212211211212212212111122111111212212212211111111111111111111111111111", "positions_angstrom": [[2.847, 8.257, 10.913], [2.459, 0.137, 9.934], [2.098, 4.784, 10.184], [6.349, 4.383, 5.853], [6.894, 9.005, 9.286], [3.864, 7.847, 12.162], [1.658, 3.792, 11.38], [7.13, 5.028, 11.411], [3.03, 7.819, 6.206], [0.044, 4.913, 8.584], [7.812, 10.365, 11.194], [9.024, 3.456, 9.986], [2.586, 1.064, 12.149], [6.117, 6.125, 17.566], [1.272, 0.805, 10.827], [4.617, 9.996, 6.374], [5.6, 1.878, 5.86], [1.66, 4.864, 8.64], [2.139, 3.711, 7.608], [2.975, 7.052, 13.282], [7.42, 7.68, 11.514], [7.709, 3.6, 10.908], [2.528, 9.09, 9.522], [7.954, 4.515, 6.118], [6.443, 6.464, 11.03], [3.749, 8.804, 8.554], [10.024, 2.492, 7.539], [2.183, 3.877, 5.987], [6.581, 2.81, 10.093], [4.959, 3.397, 7.933], [7.412, 0.716, 13.84], [9.809, 3.447, 13.122], [3.728, 3.622, 5.557], [8.817, 10.15, 6.254], [9.662, 0.844, 5.522], [1.021, 2.878, 5.392], [1.15, 9.013, 8.552], [10.438, 1.985, 13.332], [6.4, 6.464, 9.403], [2.187, 6.271, 8.045], [0.409, 4.343, 12.296], [3.809, 2.122, 11.839], [5.723, 0.973, 8.332], [9.382, 8.534, 10.018], [10.421, 0.414, 9.891], [6.803, 7.678, 8.404], [1.872, 5.429, 5.578], [10.202, 9.527, 9.036], [5.679, 7.827, 7.235], [0.882, 0.995, 15.379], [5.149, 3.364, 6.305], [10.038, 2.383, 5.911], [9.385, 9.998, 7.755], [8.171, 4.303, 7.733], [5.798, 0.552, 6.75], [4.18, 2.183, 10.257], [9.48, 3.697, 8.481], [8.848, 3.365, 5.371], [9.211, 9.565, 13.69], [4.233, 8.568, 7.04], [7.888, 8.91, 10.564], [1.126, 2.435, 10.669], [7.244, 10.468, 6.37], [8.555, 5.945, 5.601], [9.135, 7.288, 6.32], [3.039, 3.52, 12.222], [5.351, 2.34, 9.138], [8.223, 7.359, 7.679], [0.26, 7.228, 6.498], [1.817, 6.752, 6.533], [8.934, 8.699, 5.519], [7.991, 9.927, 14.686], [1.103, 0.956, 24.122], [5.204, 8.419, 20.27], [3.698, 2.707, 23.037], [10.243, 4.632, 20.247], [8.946, 6.207, 23.014], [6.578, 7.068, 20.266], [2.582, 4.455, 22.741], [5.589, 0.767, 15.721], [7.826, 4.458, 22.729], [0.563, 1.296, 17.364], [5.069, 2.711, 24.51], [7.511, 9.701, 24.547], [6.363, 0.955, 24.133], [6.532, 4.428, 19.366], [3.699, 6.208, 23.034], [2.738, 8.779, 17.556], [8.944, 9.706, 23.013], [2.255, 2.704, 24.558], [9.904, 2.848, 16.876], [1.404, 4.678, 18.732], [3.929, 4.71, 18.7], [6.363, 4.456, 24.13], [10.313, 2.706, 24.489], [1.108, 4.454, 24.124], [3.386, 0.156, 18.427], [7.458, 3.945, 16.493], [3.751, 2.626, 20.818], [5.108, 0.963, 22.552], [5.108, 7.957, 22.55], [7.512, 6.207, 24.545], [2.254, 6.207, 24.551], [1.152, 9.995, 20.563], [7.828, 7.956, 22.726], [10.355, 0.96, 22.532], [5.56, 6.565, 14.945], [9.149, 9.615, 20.947], [10.356, 7.96, 22.534], [9.143, 4.943, 18.536], [1.477, 9.022, 14.232], [6.365, 7.954, 24.129], [7.81, 6.486, 18.921], [7.511, 2.708, 24.547], [1.107, 7.958, 24.121], [1.129, 1.742, 19.407], [3.696, 9.71, 23.033], [5.067, 9.71, 24.505], [4.361, 4.181, 16.295], [2.253, 9.707, 24.554], [9.051, 0.637, 12.463], [9.048, 6.145, 20.798], [4.907, 4.287, 20.453], [2.337, 2.336, 17.148], [10.314, 6.208, 24.488], [5.067, 6.208, 24.51], [3.955, 6.038, 20.938], [2.748, 0.822, 20.281], [0.985, 9.755, 17.223], [2.55, 6.212, 19.498], [3.39, 0.404, 14.481], [9.987, 0.855, 20.35], [8.944, 2.707, 23.014], [0.14, 8.169, 20.492], [2.58, 0.959, 22.739], [10.356, 4.455, 22.536], [9.394, 2.794, 20.79], [2.582, 7.96, 22.74], [5.106, 4.461, 22.551], [1.086, 6.227, 20.818], [10.311, 9.712, 24.487], [7.827, 0.956, 22.736], [7.84, 7.734, 17.073], [5.264, 0.394, 17.694], [9.585, 8.877, 17.218], [9.358, 7.947, 18.922], [3.797, 9.752, 20.963], [1.494, 7.827, 18.878], [4.974, 6.765, 11.63], [5.504, 2.335, 18.118], [9.586, 0.322, 18.459], [0.55, -0.042, 12.117], [8.599, 10.163, 16.165], [2.578, 4.11, 17.106], [6.658, 9.011, 14.795], [9.269, 4.206, 14.408], [2.61, 7.375, 16.092], [1.584, 0.346, 13.861], [1.438, 4.809, 15.904], [1.525, 7.148, 14.576], [5.22, 0.165, 13.997], [10.348, 7.733, 16.07], [6.065, 9.768, 19.089], [8.422, 2.913, 12.257], [3.948, 7.708, 18.892], [9.321, 4.523, 16.37], [5.844, 4.11, 17.46], [5.999, 7.611, 16.213], [4.613, 9.161, 12.832], [4.679, 9.006, 16.709], [5.056, 1.653, 12.765]]}, "run_times": ["melt and quench of 2 cells with the learned potential PET-MAD, 64 runs (171 atoms): 3,088 to 7,959 s each on 4 vCPUs (AMD EPYC, Intel Xeon).", "r²SCAN relaxation, 128 runs (171 atoms): 127 to 1,144 s each on 16 vCPUs (AMD EPYC, Intel Xeon).", "HSE06 single point, 4 runs (171 atoms): 452 to 833 s each on 16 vCPUs (AMD EPYC, Intel Xeon)."]}